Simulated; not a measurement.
{"film": "Ru", "face": "Ru(10-15)", "precursor": "Ru(EtCp)2", "co_reactants": ["H2O"], "abbreviations": {"EtCpH": "1-ethylcyclopentadiene, C7H10", "EtCp": "ethylcyclopentadienyl, C7H9"}, "about": "A calculated cycle of thermal atomic layer deposition (ALD), in growth on one face of the film itself, so it says nothing of nucleation on another material. Its values are calculated, and use a measurement only where they say so. The precursor and the process may never have been tried, and volatility wasn't calculated. * marks an adsorbed species, (g) a gas and (s) a solid. Formulas show which atoms are joined, and no multiple bonds.", "caveat": "In rev-vdW-DF2's tests of this slab with Cl, CO and an adatom, a finer k-mesh than the energies' moved an energy of adsorption by up to 0.01 eV (0.6%), a wider cell (where the site was the same) by 0.01 eV (0.6%), and more held layers by 0.13 eV (7.0%), where the percentages are of those energies' mean size.", "series": ["Thermal ALD on Ru(10-15) with H2O, in which the metal's precursor changes", "Thermal ALD on Ru(10-15) from Ru(EtCp)2, in which the co-reactant changes", "Thermal ALD from Ru(EtCp)2 and H2O, in which the film or its face changes"], "conditions": "Ru(EtCp)2 at 10 Pa for 2 s, then H2O at 100 Pa for 10 s, each followed by 5 s in vacuum.", "method": {"slab": "The slab was cut from the crystal at rev-vdW-DF2's lattice (a = 2.711, c = 4.276 Å), and is 7.2 Å thick, with its lowest 50% of atoms held. It has narrow (0001) terraces, between steps of both close-packed sorts.", "dft": "Plane-wave PAW DFT in our DFT code. Each adsorbed fragment and each step was calculated alone on a slab about 11 to 14 Å wide. Learned potentials proposed poses and paths, and rev-vdW-DF2 gave the structures and the adsorbates' harmonic vibrations. r²SCAN+rVV10, optB88-vdW and RPBE are single points on those. optB88-vdW is close kin to rev-vdW-DF2, so their agreement shows little. RPBE has no dispersion, and can leave a molecule unbound on those structures, which acts as a false barrier to its landing, so its kinetics means little for bulky precursors.", "network": "The steps were listed by rule: the loss of each ligand, the scissions of small fragments, chosen transfers of H and of ligands, and the ways to volatile products. A step outside that list may be faster. A metal complex or silane that any of our cycles doses is taken only in the pose in which it lands, even where a step makes it on the face. Some have a form that is lower by 0.2 to about 2 eV, so such a step can be far too slow. A larger ligand breaks down only by the one or two routes that a rough search with the learned potential PET-MAD found easiest, and takes H in one order. That choice matters: for one Ru precursor, adding other cycles' carbon fragments cut the growth 7 to 600 times, and the precursor's own deposition thousands of times.", "rates": "Harmonic transition-state theory, on the adsorbates' own modes less a saddle's lowest, with those under 50 cm⁻¹ raised to that, and ideal gases with their full entropy. There's no tunnelling, and equivalent paths count once. Diffusion and a molecule's landing in its adsorbed state are assumed to have no barrier. An atom joins or leaves a solid, with no barrier, as a bare adatom. On a flat face a lone one usually lies well above the solid, so the last ligand may leave more easily at a real step or island. A metal atom can also do so with one of the face's O, as at a kink, and in a further run with one halogen. Either can give etching, which may or may not be real. Where DFT's layers of a compound film's own elements, or of Al or Zn, gather into islands, atoms also pass straight between those and the solids, which can speed etching as well as growth, though a step's values are a lone adatom's. Other atoms first have to leave theirs.", "simulation": "Our own mean-field rate equations, with 15 sites a nm² and nothing fitted to measurements, ran from the clean face for up to 100 cycles. Residues can go on building up for thousands, so even a growth that isn't marked as still changing may later fall, or stop. By-products never return, one with a metal, Si or B but no C or H leaves no faster than its vapour pressure in that functional allows (where it isn't also a reactant, and the calculated solids and 100 Pa of O2 can make it up; RPBE's is often many powers of ten above the others', and can give false etching), and the face keeps its structure. In a cycle, residues stay on top and block the face, and a solid that their chemical potentials favour is only noted. The precursor was also run by itself, on the steps that all its cycles on this face share, and once more with its metal's carbides, nitrides, oxides and phosphides free to grow and one atomic layer of the film within reach. Any carbon of its own can also become graphite, with no barrier, in a third such run, and in no other. In those three its own O, and its N except on a nitride, are crowded as its other fragments are. No other solid has a surface of its own, so the model can miss the growth of an oxide that ends a real window. The cycles ended sooner only where they repeated exactly, or were very slow to integrate. Any others are marked as still changing if their deposit varied by over 5% plus 0.005 atoms a nm² in the last 30, unless they swing. A swing's mean can depend on the time steps. Bare foreign adatoms that are under 1e-20 a site name no solid, unless the face also holds islands of them, or bare carbon chains.", "crowding": "A fragment's binding weakens as in DFT's layers of it, or of one with the same two or more atoms other than H, and steeply beyond the densest, which a small cell can make too sharp for a large ligand. Any other, and NH3, is raised by the layer's spreading pressure times its van der Waals footprint, and if it's volatile by at most its binding. Any attraction in DFT's layers is left out, unless single atoms gather into islands. A gas with a calculated vapour pressure counts as volatile above 1e-4 Pa, a sharp switch that can itself start or stop the growth. Only this cycle's own layers lend their curves, so another cycle on this face may crowd the same fragment differently. A molecule that may lie on top of the layer takes almost no room, so one that evaporates slowly can pile up past a layer. A metal complex's saddle is raised as its reactants are, and any other by the mean of its two sides. There are no hydrogen bonds between unlike species, so NH3 and H2O are hindered too much. In 5678 of our rev-vdW-DF2 calculations of a fragment or a saddle in a layer of another, made after this rule was chosen, the mean rise was 0.52 eV, and 0.80 eV by this rule, whose mean error was 0.50 eV (77% of the rises' mean size). 40% of those layers were of O, CO, Cl or F, and 75% on pure metals. A full layer can jam, since a step's products need their whole size in it, which can give a false lack of growth. Growth can be very sensitive to those sizes: making one residue 7% smaller cut one cycle's a hundredfold, and giving fragments that differ only in H their own sizes, in place of one, moved some onsets by over 200 K, in several functionals alike. The model also assumes that H crowds only H, that bare metal atoms crowd only each other, that a co-reactant's own O, N, halogen, Si, B, Al or Zn species crowd only each other (but for O beside a halide or oxide precursor), and that all the rest crowd each other. In DFT's layers those groups do crowd each other. The assumption stands in for a real layer's defects and for reactions on top of it, so the groups' amounts can add up to more than a real face holds. One further run has a single group. Where a layer was calculated in two cells, and its lone fragment binds more strongly in the wider one than in the narrower, that gain is left out, as is any smaller repulsion."}, "checks_against_measurements": ["This model missed our pass mark against published processes (70% of each outcome right, and temperatures within 50 K, better than guessing their median and 75% in order). So did an earlier version, whose cases guided its changes. It ran at its own doses, on flat faces, and is fitted to no case, but wasn't built blind to any. Growth counted, self-limited or not, at any temperature that the paper tried, unless one foreign solid stayed favoured. The figures are rev-vdW-DF2's. Its new cases are too few for a pass. Of 6 processes that grew the metal, it grew it in 3, but all of those are just old cases with one more dose. In 6 that grew an oxide or a nitride, it grew no metal, but nothing else either. For 7 precursors, its temperatures of decomposition were a mean 219 K from the published ones (42% of the absolute temperature; +162 K with its sign), or 120 K (23%; +40 K) if their carbon can become graphite, against 85 K for guessing their median. Many of the published ones are only upper bounds, and one is disputed. On the old cases, which are no test of the changes, it grew the metal in 19 of the 24 that did (RPBE in 4, and rev-vdW-DF2 in 2 if every adsorbate crowds every other), and wrongly in 3 of the 11 that didn't. It was off by 78 K (16%; +58 K) in 18 lowest reported temperatures of growth, against 47 K for guessing, and by 267 K (50%; +255 K) in 8 of decomposition, or 126 K (24%; +37 K) with graphite, against 86 K. Temperatures outside 50 to 650 °C count as those ends, and without graphite 9 of the 15 precursors didn't decompose below 650 °C. Most of the processes that grew the metal burn the ligands of Ru, Rh or Ir, and none confirms the model's growth from a chloride, or of a silicide or an aluminide.", "Against the tabulated enthalpies of 26 whole reactions of 12 precursors (halides, carbonyls and RuO₄), for each molecule of precursor, the mean absolute error was 1.57 eV (47% of the mean size) in rev-vdW-DF2, 1.59 (47%) in r²SCAN+rVV10, 1.94 (57%) in optB88-vdW and 1.76 (52%) in RPBE. Every one was too far uphill in every method, so the methods' spread doesn't show this error. VASP repeated three of them in all but RPBE, and was a further 0.05 to 0.36 eV uphill (2% to 13% of the error). In rev-vdW-DF2, 93 differences between them of over 0.3 eV (5.1 on average) were 15% off, and 95% had the right sign. So rev-vdW-DF2 missed our pass mark (0.5 eV and 15%). For 3 that burn two precursors' ligands, the mean absolute error was 5.53 eV (8.9% of the mean size) in rev-vdW-DF2, 4.46 (7.1%) in r²SCAN+rVV10, 5.67 (9.1%) in optB88-vdW and 4.88 (7.8%) in RPBE. So rev-vdW-DF2 missed our pass mark (the same).", "Against 15 barriers of small molecules on Ru, Rh, Ir and NiAl, derived from measurements (three are those of functionals that match molecular beams, one of them RPBE), the mean absolute error was 0.41 eV (46% of the mean size) in rev-vdW-DF2, 0.50 (55%) in r²SCAN+rVV10, 0.35 (39%) in optB88-vdW and 0.16 (18%) in RPBE. On average rev-vdW-DF2 put the 7 from the gas 0.56 eV (77%) too low, the 5 splittings on the surface 0.29 eV (31%) too low and the 3 recombinations 0.28 eV (22%) too high. In rev-vdW-DF2, 29 differences between them of over 0.2 eV (0.87 on average) were 58% off, and 86% had the right sign. So rev-vdW-DF2 missed our pass mark (0.2 eV and 25%, with differences under 50% off and 85% right in sign). RPBE met it. Trends between faces are barely tested. No measured case had a halogen, a precursor or a large ligand, or was on Mo or a silicide.", "Against 9 binding energies of H, O and small molecules on Ru, Rh and Ir, derived from measurements, the mean absolute error was 0.33 eV (29% of the mean size) in rev-vdW-DF2, 0.49 (43%) in r²SCAN+rVV10, 0.33 (29%) in optB88-vdW and 0.29 (25%) in RPBE. In rev-vdW-DF2, all of them were too strong. RPBE's error is mostly that of NH₃ and two alkanes, which it binds too weakly or not at all. In rev-vdW-DF2, 7 differences between them of over 0.2 eV (0.61 on average) were 25% off, and 100% had the right sign. So rev-vdW-DF2 missed our pass mark (0.2 eV and 25%, with differences under 50% off and 85% right in sign). Trends between faces are barely tested. No measured case had a halogen, a precursor or a large ligand, or was on Mo or a compound."], "this_network": {"fragments": 58, "steps": {"with a saddle": 82, "with no saddle on their lowest proposed path": 1}, "layers": 11}, "how_steps_are_given": "Each functional's list is the reaction energy and the barrier (electronic, in eV), and log10 of the rate constant per second at 200, 300 and 400 °C. All are for the bare face, and count from reactants that lie apart, so crowding changes them. A rate is the constant times each reactant's coverage, and a landing's is for one site at its dose's pressure. The bonds and the prefactor are rev-vdW-DF2's, and the prefactor goes with the electronic barrier at 300 °C. The lists of fastest steps rank only scissions, chosen transfers and desorption, and not additions or most other reverse steps, which may be faster.", "cycle": {"simulation": "rev-vdW-DF2's at 325 °C", "outcome": "self-limited growth", "its last cycle's balance for each Ru atom, to two figures, without traces but with side reactions, which an endless supply of gas can make huge": "Ru(EtCp)2(g) + 25 H2O(g) → Ru(s) + 11 CO2(g) + 3.4 CO(g) + 34 H2(g)", "route": "One closed route along that cycle's net flows, for one unit of Ru. Others run beside it, so its net reaction needn't be the balance.", "net": {"reaction": "Ru(EtCp)2(g) + 28 H2O(g) → Ru(s) + 14 CO2(g) + 37 H2(g)", "electronic energy, and free energy at 200, 300 and 400 °C with each gas at 1 bar, in eV": {"rev-vdW-DF2": [13.64, -4.14, -6.48, -8.92], "r²SCAN+rVV10": [16.7, -1.09, -3.43, -5.87], "optB88-vdW": [12.09, -5.69, -8.03, -10.47], "RPBE": [12.27, -5.51, -7.85, -10.3]}, "agreement": "The functionals agree on the sign at 300 °C, where they differ by up to 4.60 eV, or 71% of its mean size.", "by_other_methods": {"about": "Enthalpy at 298 K, partly from measurement. The gases and the solid's free atoms are in each method, in Gaussians, with rev-vdW-DF2's vibrations. The atoms condense by their elements' measured enthalpies of sublimation (CRC Handbook, 2000), and a compound forms from its elements in rev-vdW-DF2. It has no spin–orbit coupling, whose lowering of a heavy atom would put deposition further downhill. No rate or simulation uses it. Against the tabulated enthalpies of 12 reductions of gaseous halides and oxides by H₂, the mean absolute error was 0.46 eV (20% of the mean size) in ωB97M-V, 0.55 (23%) in ωB97M(2) and 0.35 (15%) in CCSD(T). So ωB97M-V missed our pass mark (0.5 eV and 15%). On the 26 reactions by which the slabs' methods were checked, the mean absolute error was 0.72 eV (21% of the mean size) in ωB97M-V, 0.85 (25%) in ωB97M(2) and 0.32 (9.4%) in CCSD(T). On the 3 that burn ligands, the mean absolute error was 1.68 eV (2.7% of the mean size) in ωB97M-V, 1.68 (2.7%) in ωB97M(2) and 0.32 (2.1%) in CCSD(T) (on the 1 that gave a value). No scored case had Rh or Ir.", "enthalpy_at_25_°C_eV": {"CCSD(T)": 12.91, "ωB97M-V": 12.63, "ωB97M(2)": 12.25}}}, "doses": [{"dose": "Ru(EtCp)2", "sum": "Ru(EtCp)2(g) → Ru(s) + 2 CCHCHCC* + 7 H2(g) + 2 C2*", "steps": [{"step": "Ru(EtCp)2(g) → Ru(EtCp)2*", "rev-vdW-DF2": [-3.07, 0.0, 3.7, 3.6, 3.6], "r²SCAN+rVV10": [-3.64, 0.0, 3.7, 3.6, 3.6], "optB88-vdW": [-2.86, 0.0, 3.7, 3.6, 3.6], "RPBE": [0.29, 0.29, -2.3, -2.0, -1.7]}, {"step": "Ru(EtCp)2* → Ru(EtCp)* + (EtCp)*", "rev-vdW-DF2": [-2.4, 0.05, 11.9, 12.0, 12.1], "r²SCAN+rVV10": [-2.47, 0.08, 11.6, 11.8, 11.9], "optB88-vdW": [-2.44, 0.0, 12.5, 12.5, 12.5], "RPBE": [-2.67, 0.0, 12.5, 12.5, 12.5], "bonds_at_the_saddle": "Ru–C 2.56 Å", "log10_prefactor": 12.5}, {"step": "Ru(EtCp)* → Ru(cyclo[C(CH2CH3)CCHCHCH])* + H*", "rev-vdW-DF2": [0.14, 1.07, 3.3, 5.1, 6.4], "r²SCAN+rVV10": [0.1, 1.12, 2.7, 4.6, 6.0], "optB88-vdW": [0.19, 1.11, 2.8, 4.7, 6.0], "RPBE": [0.36, 0.91, 4.9, 6.5, 7.5], "bonds_at_the_saddle": "C–H 1.54 Å", "log10_prefactor": 14.5}, {"step": "Ru(cyclo[C(CH2CH3)CCHCHCH])* → Ru* + cyclo[C(CH2CH3)CCHCHCH]*", "note": "Its lowest proposed path only rose, with no saddle, so the barrier is a lower bound for that path.", "rev-vdW-DF2": [0.02, 0.75, 5.2, 6.6, 7.6], "r²SCAN+rVV10": [-0.03, 0.88, 3.9, 5.5, 6.6], "optB88-vdW": [0.11, 0.69, 5.8, 7.1, 8.0], "RPBE": [0.3, 0.53, 7.5, 8.5, 9.2], "log10_prefactor": 13.2}, {"step": "(EtCp)* → cyclo[C(CH2CH3)CCHCHCH]* + H*", "rev-vdW-DF2": [-0.24, 0.51, 9.3, 10.0, 10.4], "r²SCAN+rVV10": [-0.42, 0.42, 10.2, 10.7, 11.1], "optB88-vdW": [-0.11, 0.64, 7.9, 8.8, 9.5], "RPBE": [0.28, 0.92, 4.9, 6.3, 7.4], "bonds_at_the_saddle": "C–H 1.52 Å", "log10_prefactor": 14.4}, {"step": "cyclo[C(CH2CH3)CCHCHCH]* → cyclo[C(CHCH3)CCHCHCH]* + H*", "times": "2", "rev-vdW-DF2": [-0.33, 0.44, 9.3, 9.9, 10.4], "r²SCAN+rVV10": [-0.35, 0.49, 8.8, 9.5, 10.0], "optB88-vdW": [-0.29, 0.51, 8.5, 9.2, 9.8], "RPBE": [-0.22, 0.52, 8.4, 9.2, 9.8], "bonds_at_the_saddle": "C–H 1.55 Å", "log10_prefactor": 13.8}, {"step": "cyclo[C(CHCH3)CCHCHCH]* → cyclo[C(CHCH2)CCHCHCH]* + H*", "times": "2", "rev-vdW-DF2": [-0.62, 0.35, 9.3, 9.9, 10.3], "r²SCAN+rVV10": [-0.75, 0.33, 9.5, 10.1, 10.4], "optB88-vdW": [-0.54, 0.41, 8.7, 9.4, 9.9], "RPBE": [-0.53, 0.4, 8.8, 9.5, 9.9], "bonds_at_the_saddle": "C–H 1.18 Å", "log10_prefactor": 13.0}, {"step": "cyclo[C(CHCH2)CCHCHCH]* → cyclo[C(CHCH2)CCCHCH]* + H*", "times": "2", "rev-vdW-DF2": [0.04, 0.75, 6.5, 7.7, 8.6], "r²SCAN+rVV10": [0.08, 0.85, 5.5, 6.9, 7.8], "optB88-vdW": [-0.01, 0.73, 6.7, 7.9, 8.7], "RPBE": [-0.18, 0.58, 8.4, 9.2, 9.9], "bonds_at_the_saddle": "C–H 1.58 Å", "log10_prefactor": 14.3}, {"step": "cyclo[C(CHCH2)CCCHCH]* → cyclo[C(CHCH)CCCHCH]* + H*", "times": "2", "rev-vdW-DF2": [-0.21, 0.55, 8.3, 9.0, 9.6], "r²SCAN+rVV10": [-0.33, 0.56, 8.2, 9.0, 9.5], "optB88-vdW": [-0.04, 0.69, 6.8, 7.8, 8.5], "RPBE": [0.18, 1.0, 3.5, 5.1, 6.2], "bonds_at_the_saddle": "C–H 1.61 Å", "log10_prefactor": 13.9}, {"step": "cyclo[C(CHCH)CCCHCH]* → cyclo[C(CHC)CCCHCH]* + H*", "times": "2", "rev-vdW-DF2": [-0.24, 0.52, 8.7, 9.5, 10.1], "r²SCAN+rVV10": [-0.21, 0.54, 8.5, 9.4, 10.0], "optB88-vdW": [-0.22, 0.57, 8.2, 9.1, 9.7], "RPBE": [-0.32, 0.53, 8.6, 9.4, 10.0], "bonds_at_the_saddle": "C–H 1.69 Å", "log10_prefactor": 14.1}, {"step": "cyclo[C(CHC)CCCHCH]* → cyclo[CCCCHCH]* + CHC*", "times": "2", "rev-vdW-DF2": [0.1, 1.14, 1.8, 3.8, 5.2], "r²SCAN+rVV10": [0.02, 1.21, 1.1, 3.2, 4.7], "optB88-vdW": [0.14, 1.17, 1.5, 3.6, 5.0], "RPBE": [0.03, 1.13, 1.9, 3.9, 5.3], "bonds_at_the_saddle": "C–C 2.04 Å", "log10_prefactor": 13.8}, {"step": "cyclo[CCCCHCH]* → CCHCHCC*", "times": "2", "rev-vdW-DF2": [-1.17, 0.18, 11.5, 11.8, 12.0], "r²SCAN+rVV10": [-1.26, 0.2, 11.3, 11.7, 11.9], "optB88-vdW": [-1.15, 0.18, 11.6, 11.9, 12.1], "RPBE": [-1.08, 0.19, 11.5, 11.8, 12.0], "bonds_at_the_saddle": "C–C 1.91 Å", "log10_prefactor": 13.4}, {"step": "CHC* → C2* + H*", "times": "2", "rev-vdW-DF2": [-0.01, 0.74, 6.6, 7.8, 8.7], "r²SCAN+rVV10": [-0.11, 0.7, 7.0, 8.1, 8.9], "optB88-vdW": [0.04, 0.81, 5.8, 7.1, 8.1], "RPBE": [0.05, 0.81, 5.8, 7.1, 8.1], "bonds_at_the_saddle": "C–H 1.53 Å", "log10_prefactor": 14.3}, {"step": "2 H* → H2*, with no saddle by assumption", "times": "7", "note": "Many starts of H2* fell apart as they relaxed on the learned potential PET-MAD, so the simulation lets it split and rejoin with no saddle, beside any path that has one. DFT didn't test that.", "reaction_energy_eV": {"rev-vdW-DF2": 0.68, "r²SCAN+rVV10": 0.75, "optB88-vdW": 0.67, "RPBE": 0.64}}, {"step": "H2* → H2(g)", "times": "7", "rev-vdW-DF2": [0.61, 0.61, 7.9, 9.0, 9.7], "r²SCAN+rVV10": [0.76, 0.76, 6.3, 7.6, 8.5], "optB88-vdW": [0.55, 0.55, 8.5, 9.5, 10.1], "RPBE": [0.41, 0.41, 10.0, 10.7, 11.1], "log10_prefactor": 14.3}, {"step": "Ru* → Ru(s)", "reaction_energy_eV": {"rev-vdW-DF2": -0.42, "r²SCAN+rVV10": -0.42, "optB88-vdW": -0.39, "RPBE": -0.36}}]}, {"dose": "H2O", "sum": "2 CCHCHCC* + 28 H2O(g) + 2 C2* → 14 CO2(g) + 30 H2(g)", "steps": [{"step": "CCHCHCC* → CHCHC* + C2*", "times": "2", "rev-vdW-DF2": [-0.22, 0.94, 3.6, 5.3, 6.6], "r²SCAN+rVV10": [-0.36, 0.95, 3.5, 5.2, 6.5], "optB88-vdW": [-0.21, 0.94, 3.6, 5.3, 6.5], "RPBE": [-0.25, 0.97, 3.4, 5.1, 6.4], "bonds_at_the_saddle": "C–C 2.01 Å", "log10_prefactor": 13.6}, {"step": "CHCHC* → CHC* + CH*", "times": "2", "rev-vdW-DF2": [-0.38, 1.29, 0.1, 2.4, 4.0], "r²SCAN+rVV10": [-0.46, 1.35, -0.6, 1.8, 3.5], "optB88-vdW": [-0.26, 1.34, -0.5, 1.9, 3.6], "RPBE": [-0.27, 1.31, -0.1, 2.2, 3.8], "bonds_at_the_saddle": "C–C 1.75 Å", "log10_prefactor": 13.7}, {"step": "H2O(g) → H2O*", "times": "28", "rev-vdW-DF2": [-0.84, 0.0, 5.3, 5.2, 5.2], "r²SCAN+rVV10": [-1.0, 0.0, 5.3, 5.2, 5.2], "optB88-vdW": [-0.83, 0.0, 5.3, 5.2, 5.2], "RPBE": [-0.41, 0.0, 5.3, 5.2, 5.2]}, {"step": "CHC* → C2* + H*", "times": "2", "values": "as above"}, {"step": "H2O* → OH* + H*", "times": "28", "rev-vdW-DF2": [-0.83, 0.5, 8.8, 9.4, 9.8], "r²SCAN+rVV10": [-0.91, 0.54, 8.4, 9.0, 9.5], "optB88-vdW": [-0.84, 0.55, 8.3, 9.0, 9.5], "RPBE": [-0.77, 0.69, 6.8, 7.7, 8.4], "bonds_at_the_saddle": "O–H 1.33 Å", "log10_prefactor": 13.8}, {"step": "CH* → C* + H*", "times": "2", "rev-vdW-DF2": [-0.01, 0.87, 5.1, 6.5, 7.5], "r²SCAN+rVV10": [-0.07, 0.88, 5.0, 6.5, 7.5], "optB88-vdW": [0.03, 0.93, 4.4, 6.0, 7.1], "RPBE": [0.01, 0.92, 4.6, 6.1, 7.2], "bonds_at_the_saddle": "C–H 1.57 Å", "log10_prefactor": 14.2}, {"step": "OH* → H* + O*", "times": "28", "rev-vdW-DF2": [-0.39, 0.87, 5.5, 6.8, 7.7], "r²SCAN+rVV10": [-0.43, 0.95, 4.7, 6.1, 7.1], "optB88-vdW": [-0.38, 0.94, 4.7, 6.1, 7.2], "RPBE": [-0.34, 1.01, 4.0, 5.6, 6.7], "bonds_at_the_saddle": "O–H 1.42 Å", "log10_prefactor": 14.4}, {"step": "C2* + O* → CCO*", "times": "6", "rev-vdW-DF2": [0.94, 2.08, -9.1, -5.3, -2.5], "r²SCAN+rVV10": [1.05, 2.27, -11.1, -6.9, -3.9], "optB88-vdW": [0.93, 2.06, -9.0, -5.1, -2.4], "RPBE": [0.85, 2.01, -8.4, -4.7, -2.0], "bonds_at_the_saddle": "C–O 1.93 Å", "log10_prefactor": 13.0}, {"step": "CCO* → CO* + C*", "times": "6", "rev-vdW-DF2": [-0.47, 0.57, 8.2, 9.2, 9.9], "r²SCAN+rVV10": [-0.55, 0.64, 7.4, 8.6, 9.4], "optB88-vdW": [-0.4, 0.54, 8.5, 9.5, 10.2], "RPBE": [-0.33, 0.44, 9.6, 10.4, 10.9], "bonds_at_the_saddle": "C–C 1.89 Å", "log10_prefactor": 14.2}, {"step": "C* + O* → CO*", "times": "8", "rev-vdW-DF2": [0.33, 1.22, -0.2, 2.0, 3.6], "r²SCAN+rVV10": [0.4, 1.34, -1.5, 1.0, 2.7], "optB88-vdW": [0.28, 1.19, 0.2, 2.4, 3.9], "RPBE": [0.35, 1.28, -0.9, 1.5, 3.2], "bonds_at_the_saddle": "C–O 1.93 Å", "log10_prefactor": 12.8}, {"step": "CO* + O* → CO2*", "times": "14", "rev-vdW-DF2": [0.99, 1.53, -3.2, -0.3, 1.6], "r²SCAN+rVV10": [1.0, 1.62, -4.2, -1.2, 0.9], "optB88-vdW": [0.97, 1.52, -3.1, -0.3, 1.7], "RPBE": [0.99, 1.55, -3.4, -0.5, 1.5], "bonds_at_the_saddle": "O–C 1.83 Å", "log10_prefactor": 13.1}, {"step": "CO2* → CO2(g)", "times": "14", "rev-vdW-DF2": [1.19, 1.19, 3.8, 6.0, 7.5], "r²SCAN+rVV10": [1.48, 1.48, 0.7, 3.4, 5.3], "optB88-vdW": [1.13, 1.13, 4.4, 6.5, 7.9], "RPBE": [0.19, 0.19, 13.0, 13.1, 13.1], "log10_prefactor": 16.4}, {"step": "2 H* → H2*, with no saddle by assumption", "times": "30", "values": "as above"}, {"step": "H2* → H2(g)", "times": "30", "values": "as above"}]}]}, "competing_reactions": {"fastest_steps_of_each_reactant_and_ligand": {"Ru(EtCp)2*": [{"step": "Ru(EtCp)2* → Ru(EtCp)* + (EtCp)*", "values": "as above"}, {"step": "Ru(EtCp)2* → Ru(cyclo[C(CH2CH3)CCHCHCH])(EtCp)* + H*", "rev-vdW-DF2": [-2.31, 0.56, 6.9, 7.9, 8.6], "r²SCAN+rVV10": [-2.35, 0.62, 6.3, 7.4, 8.2], "optB88-vdW": [-2.32, 0.45, 8.1, 8.9, 9.4], "RPBE": [-2.36, 0.01, 12.7, 12.7, 12.7], "bonds_at_the_saddle": "C–H 1.42 Å", "log10_prefactor": 12.8}, {"step": "Ru(EtCp)2* + H* → Ru(EtCp)* + EtCpH*", "note": "Its top is the highest of several saddles.", "rev-vdW-DF2": [-2.0, 1.12, -0.7, 1.5, 3.1], "r²SCAN+rVV10": [-2.05, 1.33, -3.0, -0.4, 1.5], "optB88-vdW": [-2.13, 1.05, 0.1, 2.1, 3.6], "RPBE": [-2.37, 0.99, 0.7, 2.7, 4.1], "bonds_at_the_saddle": "Ru–C 2.19 Å, C–H 1.40 Å", "log10_prefactor": 11.4}, {"step": "Ru(EtCp)2* → Ru(EtCp)2(g)", "rev-vdW-DF2": [3.07, 3.07, -16.8, -10.9, -6.7], "r²SCAN+rVV10": [3.64, 3.64, -22.9, -15.9, -11.0], "optB88-vdW": [2.86, 2.86, -14.6, -9.0, -5.1], "RPBE": [-0.29, 0.0, 13.0, 13.1, 13.1], "log10_prefactor": 16.1}], "H2O*": [{"step": "H2O* → OH* + H*", "values": "as above"}, {"step": "H2O* + O* → 2 OH*", "rev-vdW-DF2": [-0.44, 0.48, 7.6, 8.2, 8.7], "r²SCAN+rVV10": [-0.48, 0.53, 7.1, 7.8, 8.4], "optB88-vdW": [-0.46, 0.45, 7.9, 8.5, 8.9], "RPBE": [-0.44, 0.71, 5.1, 6.2, 7.0], "bonds_at_the_saddle": "O–H 1.22 Å, H–O 1.23 Å", "log10_prefactor": 12.5}, {"step": "H2O* → H2O(g)", "rev-vdW-DF2": [0.84, 0.84, 6.6, 8.0, 9.0], "r²SCAN+rVV10": [1.0, 1.0, 4.9, 6.6, 7.8], "optB88-vdW": [0.83, 0.83, 6.7, 8.1, 9.0], "RPBE": [0.41, 0.41, 11.2, 11.8, 12.2], "log10_prefactor": 15.4}], "(EtCp)*": [{"step": "(EtCp)* → cyclo[C(CH2CH3)CCHCHCH]* + H*", "values": "as above"}]}, "the_precursor_alone": {"about": "One dose and purge of the precursor on the clean face at 400 °C, in rev-vdW-DF2's simulation.", "gases_given_off_less_taken_up_per_nm2": {"H2(g)": 9.8, "Ru(EtCp)2(g)": -1.4}, "left_on_each_nm2": {"C2*": 3.8, "CCHCHCC*": 2.2, "CHCHC*": 0.061}, "one_of_its_routes": "Ru(EtCp)2(g) → Ru(s) + 2 CCHCHCC* + 7 H2(g) + 2 C2*", "steps": [{"step": "Ru(EtCp)2(g) → Ru(EtCp)2*", "values": "as above"}, {"step": "Ru(EtCp)2* → Ru(EtCp)* + (EtCp)*", "values": "as above"}, {"step": "Ru(EtCp)* → Ru(cyclo[C(CH2CH3)CCHCHCH])* + H*", "values": "as above"}, {"step": "Ru(cyclo[C(CH2CH3)CCHCHCH])* → Ru* + cyclo[C(CH2CH3)CCHCHCH]*", "values": "as above"}, {"step": "(EtCp)* → cyclo[C(CH2CH3)CCHCHCH]* + H*", "values": "as above"}, {"step": "cyclo[C(CH2CH3)CCHCHCH]* → cyclo[C(CHCH3)CCHCHCH]* + H*", "times": "2", "values": "as above"}, {"step": "cyclo[C(CHCH3)CCHCHCH]* → cyclo[C(CHCH2)CCHCHCH]* + H*", "times": "2", "values": "as above"}, {"step": "cyclo[C(CHCH2)CCHCHCH]* → cyclo[C(CHCH2)CCCHCH]* + H*", "times": "2", "values": "as above"}, {"step": "cyclo[C(CHCH2)CCCHCH]* → cyclo[C(CHCH)CCCHCH]* + H*", "times": "2", "values": "as above"}, {"step": "cyclo[C(CHCH)CCCHCH]* → cyclo[C(CHC)CCCHCH]* + H*", "times": "2", "values": "as above"}, {"step": "cyclo[C(CHC)CCCHCH]* → cyclo[CCCCHCH]* + CHC*", "times": "2", "values": "as above"}, {"step": "cyclo[CCCCHCH]* → CCHCHCC*", "times": "2", "values": "as above"}, {"step": "CHC* → C2* + H*", "times": "2", "values": "as above"}, {"step": "2 H* → H2*, with no saddle by assumption", "times": "7", "values": "as above"}, {"step": "H2* → H2(g)", "times": "7", "values": "as above"}, {"step": "Ru* → Ru(s)", "values": "as above"}]}, "by_thermodynamics": {"about": "Each reactant's most favourable overall reaction by itself or with the film, whatever its rate, among the calculated solids and this network's gases, by rev-vdW-DF2's free energy at 300 °C.", "Ru(EtCp)2": {"reaction": "Ru(EtCp)2(g) → Ru(s) + 19/2 C(s) + 9/2 CH4(g)", "electronic energy, and free energy at 200, 300 and 400 °C with each gas at 1 bar, in eV": {"rev-vdW-DF2": [-4.77, -7.06, -7.48, -7.89], "r²SCAN+rVV10": [-4.83, -7.13, -7.55, -7.95], "optB88-vdW": [-4.96, -7.26, -7.68, -8.08], "RPBE": [-3.83, -6.12, -6.54, -6.95]}, "agreement": "The functionals agree on the sign at 300 °C, where they differ by up to 1.14 eV, or 16% of its mean size."}, "H2O": "none"}, "decomposition_in_the_gas": {"method": "Single points in Gaussian bases in our DFT code, on PBE0-D3(BJ) structures, for the single steps that a search with the learned potential OrbMol-v2 found likeliest. Saddles have transition-state theory's rates, and bonds that break without one a ceiling, from rejoining at every collision. The rates are for 10 Pa of the vapour in 100 Pa of N2, and are forward ones alone, so less is lost where the products rejoin. Surfaces, chains and routes of several steps aren't counted, and can be far faster. Against 5 measured rates of silanes' and aluminium alkyls' eliminations at high pressure, the rates were off by a mean factor of 18.1 in ωB97M-V, 19.8 in PBE0-D3(BJ) and 86.0 in r²SCAN-D4. As free-energy barriers, in ωB97M-V, 8 differences between them of over 0.2 eV (0.68 on average) were 29% off, and 100% had the right sign. So ωB97M-V missed our pass mark (tenfold, with differences under 50% off and 85% right in sign). No transition metal's rate was checked, nor the slowing at low pressure. These rates aren't in the simulation.", "Ru(EtCp)2": {"fastest_at_400_°C": "Ru(EtCp)2 → Ru(cyclo[C(CH2)CHCHCHCH])(EtCp) + CH3", "log10 of a ceiling on the calculated channels' forward rate per second at 200, 300 and 400 °C": {"ωB97M-V": [-18.3, -11.7, -7.0], "PBE0-D3(BJ)": [-16.8, -10.4, -5.9], "r²SCAN-D4": [-13.3, -7.5, -3.5], "ωB97M(2)": [-18.6, -11.9, -7.2], "CCSD(T)": [-17.8, -11.2, -6.6]}}, "H2O": {"fastest_at_400_°C": "H2O → OH + H", "log10 of a ceiling on the calculated channels' forward rate per second at 200, 300 and 400 °C": {"ωB97M-V": [-45.4, -36.0, -29.4], "PBE0-D3(BJ)": [-44.1, -35.0, -28.5], "r²SCAN-D4": [-44.1, -34.9, -28.5], "ωB97M(2)": [-45.7, -36.3, -29.6], "CCSD(T)": [-45.7, -36.3, -29.6]}}}}, "simulated_growth": {"about": "Simulated every 25 °C. Growth is the metal's atoms a nm² in the last cycle, and counts from 0.15. It's unlimited, as in chemical vapour deposition, if it's over 30 or if a dose of the precursor by itself still deposits over a quarter as much after 200 to 1,900 s of it, on the shared steps, which lack any traps or routes that this cycle's add. That deposit may then still be changing, by tenfold or more. What one reactant deposits otherwise is named at about that share, and etching is a net loss of the metal. Such rates assume an endless supply of gas. Self-limited growth needn't be saturated, since the cycle may clear the residues that stop a reactant by itself. A window is where growth is self-limited, the metal's share of the deposit is within 9 at.% of the film's, the precursor doesn't go on depositing with its residues, and no foreign solid is named. One is named only if it's favoured at the end of every dose (in unlimited growth, of the precursor's), among the elements and the incomplete set of compounds, nearly all binary, that were calculated. The face also has to hold over one atom a nm² of each of its foreign elements, even if only in whole ligands, so a solid may be favoured within a window too. Of several, the one that gains most for each of its atoms is named, though another may be more stable. All four functionals put every checked deposition from a halide, a carbonyl or RuO4 too far uphill, by about half of its enthalpy's mean size, so a lack of growth, or etching, may be false even where they agree.", "doubt": "In the model all sites are alike, and each fragment and top has the best place that was found, so on this face every site can act as the step's edge, and the terraces have no paths of their own. As the precursor lands, a ligand already lets go of much of its hold on the metal, so its binding includes that, and its first barriers aren't those of the whole molecule. Whether a search finds such a form is partly chance, and can make similar precursors' binding differ by over 2 eV. The precursor's carbon has no sink in the model's main runs, so any that stays shuts the face, and limits the growth by assumption. A lack of deposition by the precursor alone, or a window's upper end, is therefore no sign that it's stable. In the other limit, if its carbon can also become graphite with no barrier, which may be too easy, the precursor alone first goes on depositing at 300 °C in rev-vdW-DF2. Only bare C atoms and chains become graphite, so any other fragments can jam the face, and delay that by over 100 K. Whether rev-vdW-DF2 has a window rests on which adsorbates are assumed to crowd each other.", "rev-vdW-DF2": {"outcomes": {"50 °C": "no growth of Ru", "75 to 100 °C": "no growth of Ru, with solid RuO2 favoured", "125 °C": "no growth of Ru, with solid C favoured", "150 to 175 °C": "no growth of Ru", "200 °C": "no growth of Ru, with solid RuO2 favoured", "225 to 650 °C": "self-limited growth"}, "°C": [100, 150, 200, 250, 300, 350, 400], "Ru in a cycle": [0, 0, 0, 1.4, 1.6, 1.7, 1.9], "Ru from the precursor alone, with no sink for its carbon": [0, 0, 0, 0, 0, 0, 0], "Ru from the precursor alone, if its residues can form solids, and its carbon graphite, with no barrier": [0, 0.015, 0, 0, 0.65, 3.2, 7.6], "C left in broken ligands by its first dose": [20, 21, 21, 21, 20, 20, 19], "at_200_°C_where_the_cycles_give_no_growth": {"left_on_each_nm2": {"O*": 12, "CHCHC*": 5.5}, "most_limiting_step": "CHCHC* → CHC* + CH*, in the dose and purge of H2O. Its barrier on the bare face is 1.29 eV. Made ten times faster both ways, it raises the growth a few cycles later from 0.00045 to 0.00087, the most of 24 tried that pile up no residue. Over the last 20 of 200 more cycles the mean growth is 0.00084 with that haste, and 7.4e-05 without."}}, "r²SCAN+rVV10": {"outcomes": {"50 to 75 °C": "no growth of Ru", "100 to 125 °C": "no growth of Ru, with solid RuO2 favoured", "150 °C": "no growth of Ru, with solid C favoured", "175 to 225 °C": "no growth of Ru", "250 °C": "no growth of Ru, with solid RuO2 favoured", "275 to 650 °C": "self-limited growth"}, "°C": [100, 150, 200, 250, 300, 350, 400], "Ru in a cycle": [0, 0, 0, 0, 1.4, 1.5, 1.7], "Ru from the precursor alone, with no sink for its carbon": [0, 0, 0, 0, 0, 0, 0], "Ru from the precursor alone, if its residues can form solids, and its carbon graphite, with no barrier": [0, 0, 0.021, 0, 0, 0.41, 3.1], "C left in broken ligands by its first dose": [10, 20, 21, 21, 21, 20, 20], "at_250_°C_where_the_cycles_give_no_growth": {"left_on_each_nm2": {"O*": 13, "CHCHC*": 5.6}, "most_limiting_step": "CHCHC* → CHC* + CH*, in the dose and purge of H2O. Its barrier on the bare face is 1.35 eV. Made ten times faster both ways, it raises the growth a few cycles later from 0.00022 to 0.0033, the most of 26 tried that pile up no residue. Over the last 20 of 200 more cycles the mean growth is 0.0031 with that haste, and 0.00022 without."}}, "optB88-vdW": {"outcomes": {"50 to 200 °C": "no growth of Ru, with solid RuO2 favoured", "225 to 650 °C": "self-limited growth"}, "°C": [100, 150, 200, 250, 300, 350, 400], "Ru in a cycle": [0, 0, 0, 1.5, 1.6, 1.8, 1.9], "Ru from the precursor alone, with no sink for its carbon": [0, 0, 0, 0, 0, 0, 0], "Ru from the precursor alone, if its residues can form solids, and its carbon graphite, with no barrier": [0, 0, 0, 0, 1.7, 3.0, 5.0], "C left in broken ligands by its first dose": [19, 21, 21, 21, 21, 20, 19], "at_200_°C_where_the_cycles_give_no_growth": {"left_on_each_nm2": {"O*": 13, "CHCHC*": 5.6}, "most_limiting_step": "CHCHC* → CHC* + CH*, in the dose and purge of H2O. Its barrier on the bare face is 1.34 eV. Made ten times faster both ways, it raises the growth a few cycles later from 2.6e-05 to 0.00015, the most of 27 tried that pile up no residue. Over the last 20 of 200 more cycles the mean growth is 0.00027 with that haste, and 2.5e-05 without."}}, "RPBE": {"outcomes": {"50 to 375 °C": "no growth of Ru", "400 to 650 °C": "self-limited growth"}, "°C": [100, 150, 200, 250, 300, 350, 400], "Ru in a cycle": [0.0063, 0, 0, 0.01, 0.053, 0.12, 0.18], "Ru from the precursor alone, with no sink for its carbon": [0.013, 0, 0, 0, 0, 0, 0], "Ru from the precursor alone, if its residues can form solids, and its carbon graphite, with no barrier": [0.013, 0.011, 0.019, 0.03, 0.045, 0.064, 0.088], "still_changing_in_the_last_cycle": "150 °C", "C left in broken ligands by its first dose": [0.27, 0.55, 0.74, 0.99, 1.3, 1.5, 1.7], "at_375_°C_where_the_cycles_give_no_growth": {"left_on_each_nm2": {"O*": 4.1, "Ru*": 0.057}, "most_limiting_step": "Ru(EtCp)2* → Ru(cyclo[C(CH2CH3)CCHCHCH])(EtCp)* + H*, in the dose and purge of Ru(EtCp)2. Its barrier on the bare face is 0.01 eV. Made ten times faster both ways, it raises the growth a few cycles later from 0.15 to 0.26, the most of 27 tried that pile up no residue. Over the last 20 of 200 more cycles the mean growth is 0.26 with that haste, and 0.15 without."}}, "rev-vdW-DF2, if every adsorbate crowds every other": {"50 to 100 °C": "no growth of Ru", "125 to 375 °C": "no growth of Ru, with solid C favoured", "400 to 500 °C": "no growth of Ru, with solid RuO2 favoured", "525 to 650 °C": "no growth of Ru"}}, "one_simulated_cycle": {"about": "Cycle 4 of rev-vdW-DF2's simulation at 325 °C, on each nm². Only the largest amounts are given.", "doses": [{"dose": "Ru(EtCp)2", "gases_given_off_less_taken_up": {"H2(g)": 10, "CO(g)": 5.6, "H2O(g)": 1.7, "Ru(EtCp)2(g)": -1.7, "CO2(g)": 0.17}, "left_after_its_purge": {"O*": 4.8, "C2*": 2.0, "CCHCHCC*": 2.0, "CHCHC*": 1.2}}, {"dose": "H2O", "gases_given_off_less_taken_up": {"H2(g)": 46, "H2O(g)": -43, "CO2(g)": 18, "CO(g)": 0.1}, "left_after_its_purge": {"O*": 12}}]}, "simulated_window_up_to_400_°C": {"rev-vdW-DF2": "225 to 400 °C", "r²SCAN+rVV10": "275 to 400 °C", "optB88-vdW": "225 to 400 °C", "RPBE": "400 °C", "agreement": "All have one, and share 400 °C.", "rev-vdW-DF2, if every adsorbate crowds every other": "none", "what the precursor's own deposition leaves of each window if its carbon can also become graphite with no barrier": {"rev-vdW-DF2": "225 to 275 °C", "r²SCAN+rVV10": "275 to 325 °C", "optB88-vdW": "225 to 275 °C", "RPBE": "400 °C"}, "caveat": "Within rev-vdW-DF2's window, a long dose of the precursor by itself favours solid C. It might go on decomposing on that solid, which the model can't show, so a real window may end far lower.", "solids_within_a_cycle": "At 325 °C rev-vdW-DF2 favours solid RuO2 after H2O, by 0.15 eV an atom. The model keeps such atoms on top, for another dose to remove, so a real film may be less pure, or that solid."}}